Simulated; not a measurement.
{"material": "amorphous SiO₂/largely crystalline HfO₂ with an oxide layer of 75% Al and 25% Li", "family": "dipole layers between amorphous silica and largely crystalline hafnia", "design": {"dopant": "Al", "codopant": "Li", "share": 25}, "added_cations_1e14_per_cm2": {"Al": 5.44, "Li": 1.81}, "method": "Learned potentials made this structure. NEP89 quenched the two films, and PET-MAD relaxed them, and then, with every mass set to 25 u, melted the middle of the stack at 5000 K, held it at 3200 K for 4.5 ps, cooled it to 1400 K in 9 ps and then to 100 K, and relaxed it. r²SCAN at 500 eV (PAW, Γ point, dipole correction) then relaxed it for up to 12 steps, towards 0.12 eV/Å. Atoms tagged 0 stayed where the potentials put them, and those tagged 2 moved as one body. The undoped stacks' and crystalline oxides' values were calculated beforehand in the DFT code, with the same PAW files. A threshold shift is the vacuum step of a blank, which is the same stack with a layer of HfO₂, less this stack's.", "check_against_measurements": "This method missed its check: for six elements, differences between mean shifts were 0.32 V off, where 0.25 was allowed and predicting no change gives 0.44. That supports a large change's direction, and not its size. The other quantities are unchecked. Measured with Al alone, in other stacks: +40 mV for each 10¹⁴/cm² (Suarez-Segovia et al., IEEE Electron Device Letters), and +0.12 V for 0.56 nm of its oxide (Zheng et al., IEEE Transactions on Electron Devices, 2022). No measured shift was compared for Li.", "limits": "There is no silicon channel, gate metal or fixed charge, and the layer was put at the interface by hand. The potentials have no explicit long-range electrostatics. PET-MAD's energies favour large dipoles more than r²SCAN's do, so it probably exaggerates differences between layers. The slab's free faces can set its gap. The melt's height is fixed by an assumed volume for each oxide, which the added thickness mostly repeats.", "note": "This is one small glass. Its step scatters from glass to glass by 0.6 to 1.2 V, depending on the layer, so only the mean of many is a prediction. A state's shares are as the DFT code divides it among the atoms, and another division would give other shares.", "zero_of_the_shifts": "The blank only adds HfO₂ to HfO₂, which should shift nothing, yet its vacuum step lies 0.26 ± 0.05 V from that of the stack with no layer, for an unknown cause. So the zero of these shifts is unsure by about that much, and those from the blank were mostly more negative than the measured ones.", "threshold_shift_of_all_cells_V": {"mean": -0.305, "standard_error": 0.081, "cells": 128, "mean_from_the_stack_with_no_layer": -0.041}, "r2SCAN": {"vacuum_step_hafnia_less_silica_eV": -0.3, "slab_gap_eV": 4.189, "highest_filled_state_shares": {"Si": 0.0, "O": 0.95, "Hf": 0.05, "Li": 0.0, "Al": 0.0}, "lowest_empty_state_shares": {"Si": 0.19, "O": 0.54, "Hf": 0.25, "Li": 0.01, "Al": 0.01}, "threshold_shift_V": -1.326, "largest_force_left_eV_per_angstrom": 0.114, "dopants": {"Al": {"effective_coordination_number": 4.04, "oxygen_bond_angstrom": 1.778, "share_of_its_oxygens_on_Si": 0.58, "share_of_its_oxygens_on_Hf": 0.47}, "Li": {"effective_coordination_number": 2.49, "oxygen_bond_angstrom": 1.857, "share_of_its_oxygens_on_Si": 0.6, "share_of_its_oxygens_on_Hf": 0.6}}, "Si_O_Si_bridges": 34, "oxygens_on_one_Si": 29, "O_O_bonds": 0}, "structure_from_the_learned_potentials": {"cell_angstrom": [10.5, 10.5, 28.0], "elements": "Si Si O O Si O O Si O Si Si Si O O O O Si Si O O O O Si O O O O O Si O Si O O O O O Si O Si O Si O O O O O O O O O Si O Si Si Si Si O Si O O O O O Si Si O O O O O O Si O O O O O O Hf O O O O O Hf O O Hf O Hf O O Hf O O O Hf Hf O Hf Hf O O Hf O O O O Hf Hf O Hf Hf Hf O O O O Hf O O O O O O O Hf O Hf Hf O O Hf O O O O Hf Hf Hf O Hf O O O O O O Li O O Li O O O Al Al O Al Al Al Al", "tags": "100111101110010111010010101001011010100111000111111010001110000100111010112212212112222221111121121222211212222121211112221111112122212121211122111111111111111111", "positions_angstrom": [[8.613, 2.555, 18.972], [10.06, 7.42, 6.216], [2.42, 7.739, 7.355], [6.906, 5.809, 10.288], [3.86, 10.322, 16.824], [0.712, 3.365, 9.432], [9.253, 4.92, 9.794], [6.4, 3.985, 6.763], [3.505, 8.543, 9.841], [3.197, 1.793, 12.436], [6.509, 10.125, 15.786], [7.18, 6.887, 5.91], [9.618, 8.591, 7.268], [4.136, 8.937, 12.321], [2.889, 2.609, 8.279], [0.615, 9.432, 9.824], [10.386, 4.114, 10.606], [7.676, 4.563, 9.556], [6.654, 5.325, 5.82], [0.714, 5.007, 11.654], [2.307, 5.9, 5.559], [6.117, 7.909, 5.179], [3.956, 4.678, 11.389], [0.992, 3.598, 6.753], [4.266, 4.312, 9.846], [8.722, 7.001, 5.35], [9.754, 8.706, 13.713], [6.251, 1.048, 8.326], [8.091, 9.01, 7.633], [3.011, 3.393, 11.907], [3.432, 8.661, 8.205], [1.284, 10.179, 14.517], [3.268, 1.244, 16.32], [0.709, 1.144, 8.2], [7.696, 3.933, 19.178], [4.889, 4.062, 7.332], [7.956, 5.529, 14.484], [2.571, 5.163, 8.033], [4.986, 8.916, 5.804], [9.38, 6.2, 14.825], [1.33, 10.346, 8.844], [1.227, 7.673, 15.206], [0.806, 8.001, 5.312], [0.138, 6.085, 6.977], [6.625, 2.439, 6.181], [7.04, 2.754, 13.56], [7.317, 3.279, 10.429], [7.854, 5.308, 12.849], [8.38, 10.397, 15.705], [7.643, 0.688, 10.82], [6.587, 5.79, 11.895], [2.778, 10.134, 8.197], [0.852, 8.724, 13.991], [1.266, 2.675, 8.088], [3.678, 4.028, 8.399], [6.469, 0.862, 6.702], [3.239, 6.075, 11.584], [4.005, 9.725, 10.953], [5.38, 4.699, 12.162], [7.447, 4.266, 7.962], [7.717, 10.283, 6.646], [4.834, 8.659, 7.411], [3.55, 8.438, 5.118], [6.743, 0.149, 9.628], [1.484, 5.181, 6.807], [7.299, 7.582, 7.396], [9.906, 2.967, 11.714], [7.695, 9.43, 9.111], [5.361, 10.226, 10.302], [5.354, 0.035, 5.777], [3.967, 6.121, 16.513], [2.321, 7.546, 5.74], [4.912, 9.601, 15.849], [8.384, 2.096, 17.253], [3.612, 4.27, 22.831], [6.057, 7.764, 22.879], [6.842, 9.77, 17.398], [6.376, 6.012, 21.067], [7.493, 0.764, 21.347], [2.089, 0.803, 19.226], [3.656, 6.009, 20.871], [8.257, 7.457, 16.921], [7.278, 7.935, 19.31], [8.91, 9.512, 20.87], [7.494, 4.263, 21.353], [8.864, 7.764, 22.828], [3.61, 0.765, 22.822], [2.245, 7.761, 21.349], [6.052, 0.76, 22.872], [1.037, 3.849, 13.296], [1.8, 2.962, 16.955], [2.646, 9.318, 17.103], [1.452, 9.447, 18.636], [5.014, 3.78, 15.331], [8.858, 0.766, 22.823], [8.73, 0.918, 13.446], [8.353, 2.258, 15.198], [10.158, 6.012, 22.456], [1.589, 6.04, 17.088], [2.245, 4.263, 21.353], [4.91, 9.51, 22.45], [6.375, 2.514, 21.065], [1.13, 9.513, 21.069], [8.041, 2.209, 11.94], [10.378, 2.77, 14.828], [6.056, 4.259, 22.882], [6.34, 5.438, 17.467], [8.904, 2.517, 20.87], [4.907, 6.011, 22.458], [2.242, 0.764, 21.351], [3.655, 2.52, 20.872], [3.407, 6.05, 18.481], [7.497, 7.762, 21.352], [3.231, 2.362, 18.306], [1.126, 6.012, 21.062], [1.95, 1.99, 13.5], [4.68, 7.623, 18.671], [2.146, 7.674, 19.249], [0.696, 4.282, 17.916], [8.862, 4.27, 22.828], [3.658, 9.51, 20.866], [1.125, 2.513, 21.061], [8.038, 0.959, 19.265], [9.637, 5.544, 17.77], [4.562, 0.35, 18.236], [10.201, 8.771, 17.951], [1.285, 1.367, 15.549], [0.208, 0.581, 17.04], [10.157, 9.511, 22.458], [7.814, 6.206, 18.391], [0.807, 7.76, 22.878], [0.801, 0.764, 22.88], [4.907, 2.512, 22.457], [2.132, 4.36, 19.234], [0.805, 4.26, 22.879], [10.166, 2.901, 18.788], [3.614, 7.763, 22.821], [5.657, 9.174, 19.017], [10.156, 2.513, 22.455], [10.12, 7.046, 16.482], [4.327, 3.96, 18.331], [8.898, 10.398, 17.661], [6.381, 9.511, 21.059], [8.904, 6.014, 20.87], [4.56, 1.608, 13.208], [6.798, 9.144, 14.39], [7.944, 4.196, 15.402], [3.893, 7.191, 14.2], [6.133, 3.742, 18.142], [1.556, 8.144, 12.652], [6.168, 7.254, 12.365], [0.469, 8.166, 11.125], [3.067, 0.613, 11.258], [6.497, 6.324, 14.866], [1.942, 5.071, 14.416], [5.5, 2.454, 14.389], [5.643, 7.718, 13.957], [6.334, 1.235, 15.458], [8.495, 9.802, 14.012], [2.591, 6.408, 15.4], [5.44, 5.298, 15.98], [3.19, 7.476, 12.586]]}, "structure_after_r2SCAN": {"cell_angstrom": [10.5, 10.5, 28.0], "elements": "Si Si O O Si O O Si O Si Si Si O O O O Si Si O O O O Si O O O O O Si O Si O O O O O Si O Si O Si O O O O O O O O O Si O Si Si Si Si O Si O O O O O Si Si O O O O O O Si O O O O O O Hf O O O O O Hf O O Hf O Hf O O Hf O O O Hf Hf O Hf Hf O O Hf O O O O Hf Hf O Hf Hf Hf O O O O Hf O O O O O O O Hf O Hf Hf O O Hf O O O O Hf Hf Hf O Hf O O O O O O Li O O Li O O O Al Al O Al Al Al Al", "tags": "100111101110010111010010101001011010100111000111111010001110000100111010112212212112222221111121121222211212222121211112221111112122212121211122111111111111111111", "positions_angstrom": [[8.666, 2.154, 18.87], [10.06, 7.42, 6.216], [2.42, 7.739, 7.355], [6.853, 5.637, 10.302], [3.916, 9.911, 16.684], [0.727, 3.372, 9.425], [9.246, 4.864, 9.831], [6.4, 3.985, 6.763], [3.406, 8.411, 9.814], [3.162, 1.602, 12.367], [6.593, 9.796, 15.68], [7.18, 6.887, 5.91], [9.618, 8.591, 7.268], [4.149, 8.796, 12.266], [2.889, 2.609, 8.279], [0.596, 9.42, 9.809], [10.383, 4.046, 10.628], [7.69, 4.456, 9.562], [6.654, 5.325, 5.82], [0.702, 4.902, 11.703], [2.307, 5.9, 5.559], [6.117, 7.909, 5.179], [3.947, 4.484, 11.388], [0.992, 3.598, 6.753], [4.3, 4.212, 9.837], [8.722, 7.001, 5.35], [9.788, 8.429, 13.584], [6.251, 1.048, 8.326], [8.091, 9.01, 7.633], [2.985, 3.194, 11.84], [3.432, 8.661, 8.205], [1.328, 9.875, 14.422], [3.318, 0.822, 16.176], [0.709, 1.144, 8.2], [7.733, 3.516, 19.077], [4.889, 4.062, 7.332], [7.975, 5.24, 14.437], [2.571, 5.163, 8.033], [4.986, 8.916, 5.804], [9.451, 5.84, 14.696], [1.335, 10.352, 8.863], [1.236, 7.356, 15.104], [0.806, 8.001, 5.312], [0.138, 6.085, 6.977], [6.625, 2.439, 6.181], [7.05, 2.479, 13.506], [7.406, 3.108, 10.36], [7.831, 5.049, 12.8], [8.431, 10.097, 15.582], [7.423, 0.527, 10.916], [6.54, 5.564, 11.904], [2.778, 10.134, 8.197], [0.878, 8.429, 13.899], [1.266, 2.675, 8.088], [3.678, 4.028, 8.399], [6.469, 0.862, 6.702], [3.267, 5.892, 11.568], [3.944, 9.576, 10.911], [5.364, 4.44, 12.168], [7.447, 4.266, 7.962], [7.717, 10.283, 6.646], [4.834, 8.659, 7.411], [3.55, 8.438, 5.118], [6.648, 0.076, 9.607], [1.484, 5.181, 6.807], [7.299, 7.582, 7.396], [9.932, 2.825, 11.662], [7.688, 9.421, 9.106], [5.224, 10.085, 10.117], [5.354, 0.035, 5.777], [4.013, 5.771, 16.43], [2.321, 7.546, 5.74], [5.003, 9.197, 15.721], [8.394, 1.741, 17.164], [3.637, 3.834, 22.709], [6.083, 7.328, 22.757], [6.927, 9.379, 17.269], [6.402, 5.576, 20.945], [7.519, 0.328, 21.225], [2.143, 0.362, 19.098], [3.682, 5.573, 20.749], [8.297, 7.01, 16.812], [7.328, 7.51, 19.189], [8.936, 9.076, 20.748], [7.52, 3.827, 21.231], [8.89, 7.329, 22.706], [3.636, 0.329, 22.7], [2.271, 7.325, 21.227], [6.078, 0.324, 22.75], [1.021, 3.644, 13.274], [1.9, 2.573, 16.854], [2.729, 8.878, 16.986], [1.534, 9.006, 18.523], [5.042, 3.43, 15.274], [8.884, 0.33, 22.701], [8.819, 0.695, 13.364], [8.4, 1.971, 15.131], [10.184, 5.576, 22.334], [1.628, 5.677, 16.972], [2.271, 3.828, 21.231], [4.936, 9.074, 22.328], [6.401, 2.078, 20.943], [1.156, 9.077, 20.947], [8.072, 2.035, 11.904], [10.398, 2.538, 14.815], [6.082, 3.823, 22.76], [6.346, 5.055, 17.422], [8.93, 2.082, 20.749], [4.933, 5.575, 22.336], [2.268, 0.328, 21.229], [3.681, 2.084, 20.75], [3.481, 5.639, 18.396], [7.522, 7.326, 21.23], [3.304, 1.935, 18.214], [1.152, 5.576, 20.94], [1.919, 1.757, 13.422], [4.73, 7.236, 18.581], [2.186, 7.232, 19.129], [0.761, 3.886, 17.787], [8.888, 3.834, 22.706], [3.684, 9.074, 20.744], [1.151, 2.077, 20.939], [8.11, 0.544, 19.145], [9.705, 5.153, 17.684], [4.629, -0.065, 18.095], [10.276, 8.41, 17.779], [1.337, 1.068, 15.443], [0.23, 0.268, 16.881], [10.183, 9.076, 22.336], [7.874, 5.774, 18.298], [0.833, 7.324, 22.756], [0.827, 0.328, 22.758], [4.933, 2.077, 22.336], [2.173, 3.952, 19.119], [0.831, 3.824, 22.757], [10.215, 2.519, 18.665], [3.64, 7.327, 22.699], [5.735, 8.767, 18.89], [10.182, 2.077, 22.334], [10.173, 6.662, 16.397], [4.39, 3.526, 18.255], [8.973, 10.037, 17.527], [6.407, 9.075, 20.937], [8.93, 5.578, 20.748], [4.536, 1.374, 13.105], [6.882, 8.853, 14.274], [7.947, 3.904, 15.348], [3.903, 6.983, 14.171], [6.197, 3.316, 17.995], [1.608, 7.913, 12.556], [6.094, 7.008, 12.39], [0.556, 8.015, 11.015], [2.99, 0.446, 11.183], [6.522, 6.03, 14.846], [2.031, 4.787, 14.354], [5.515, 2.119, 14.318], [5.665, 7.461, 14.011], [6.354, 0.895, 15.363], [8.554, 9.556, 13.876], [2.639, 6.132, 15.342], [5.481, 4.939, 15.92], [3.258, 7.307, 12.543]]}, "run_times": ["melt and quench of 2 cells with the learned potential PET-MAD, 64 runs (162 atoms): 2,732 to 5,122 s each on 4 vCPUs (AMD EPYC, Intel Xeon).", "r²SCAN relaxation, 128 runs (162 atoms): 128 to 1,038 s each on 16 vCPUs (AMD EPYC, Intel Xeon).", "HSE06 single point, 4 runs (162 atoms): 562 to 957 s each on 16 vCPUs (AMD EPYC, Intel Xeon)."]}